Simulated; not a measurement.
{"formula": "CsIF6", "space_group": "R-3", "property": "effective masses", "method": {"name": "r²SCAN without spin–orbit coupling or phonons, as the bare bands' conductivity masses, averaged over each edge's carriers at 300 K", "program": "The DFT code and BoltzTraP2 26.3.1"}, "notes": ["A carrier's mass is the harmonic mean over directions.", "The distance to the next band is the least at one k-point, among the states within 0.1 eV of the edge.", "Spin–orbit coupling on its heavy atoms can change the masses markedly.", "Coordinates of k are in the reciprocal axes of the conventional cell.", "The remaining notes are on the crystal's structure and ground state.", "The gap of a halide in r²SCAN is typically 25 to 35% too narrow, by our tests.", "With spin–orbit coupling a gap in r²SCAN is usually too narrow, so it needn't be nearer the real one than the gap without."], "caution": "Some of these results are doubtful; see the notes after them.", "structure": {"cell": {"a": 7.993, "c": 8.201}, "sites": [["Cs", "3a", 0, 0, 0], ["I", "3b", 0, 0, 0.5], ["F", "18f", 0.0512, 0.2216, 0.645]], "relaxed_in": "r²SCAN", "starting_structure": "a calculated one from the Alexandria database"}, "values": {"electron_mass_mₑ": 3.6, "electron_masses_by_direction_mₑ": {"in the ab plane": 3.5, "along c": 3.8}, "electron_density_of_states_mass_mₑ": 6.9, "effective_density_of_conduction_states_at_300_K_per_cm3": 4.6e+20, "conduction_bottom_at": "zone-boundary point k = (0.5, 0, 0.5)", "distance_to_the_next_conduction_band_eV": 0.11, "hole_mass_mₑ": 17, "hole_masses_by_direction_mₑ": {"in the ab plane": 16, "along c": 20}, "hole_density_of_states_mass_mₑ": 26, "effective_density_of_valence_states_at_300_K_per_cm3": 3.4e+21, "valence_top_at": "zone-boundary point k = (0.5, 0, 0.5)", "distance_to_the_next_valence_band_eV": 2.35}, "ground_state": {"method": "r²SCAN", "program": "dft", "energy_above_hull_meV_per_atom": 13, "magnetic_order": "none"}, "notes_on_the_results": {"on_the_method": {"known_error": "We have no test on bands as narrow as its electrons' and holes', whose masses depend strongly on the functional, and whose real carriers often hop as small polarons."}}, "run_times": {"this_property": ["r²SCAN single point with band energies, 2 runs (8 atoms, 81 k-points): 10 s (bands at 59 k-points) and 18 s (bands at 129 k-points) on 4 vCPUs (Intel Xeon).", "r²SCAN single point with band energies, 3 runs (8 atoms, 81 k-points): from 6 s (bands at 271 k-points) to 12 s (bands at 320 k-points) on 16 vCPUs, summing to 24 s.", "BoltzTraP2, band interpolation and Boltzmann transport (8 atoms, 4 bands, 431 irreducible k-points): 6 s on 4 vCPUs (AMD EPYC).", "Together these used 8.7 vCPU-minutes."]}}